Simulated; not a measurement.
{"material": "P4/mmm BaNb₄O₆(001) on Cmcm NbB(001)", "family": "joints between two conductors", "design": {"substrate": "NbB", "film": "BaNb4O6", "fit": 1}, "method": "One abrupt interface between two stoichiometric slabs in vacuum, at 0 K, with the film strained to the substrate. Each crystal was relaxed beforehand in r²SCAN+rVV10 in VASP. The learned potential PET-MAD ranked its faces and endings, and with D3 chose the arrangement, and but for a ferromagnet set the film's thinning and inner displacements and each slab's far face, which DFT holds as they are. r²SCAN+rVV10 in our DFT code (PAW, 480 eV, dipole correction) relaxed up to 6 Å on each side of the interface, and the same atoms of each slab alone, for up to three pairs of endings. The values are those of the pair with the highest work of separation less what its two cuts cost in the potential.", "check_against_measurements": {"summary": "The works were compared with published values for 30 pairs. The 6 pairs of solid elements, whose values rest on estimated surface energies, were 0.27 J/m² off (root mean square), but the 24 of a metal on a carbide, nitride or boride, mostly measured as liquid drops and then raised by 28% (the median by which the solid metals' calculated surface energies exceed their liquids' measured surface tensions), were 1.3 J/m² too high on average, and their differences hardly beat predicting none (1.15 against 1.26 J/m²). The work functions of 41 faces, nearly all of elements, were 0.31 eV off, and 0.11 eV too low on average. Works between other compounds, and the distance, are unchecked. About a fifth of the library was added after this comparison: most of its magnets, ordered alloys and semimetals, every crystal of over 24 atoms, and those with Pr, Nd or a noble gas.", "properties": {"work of separation": {"bar": "missed, with an error in a change of 1.18 J/m², against a bar of 0.45 and 1.44 for predicting no change", "least_change_taken_as_resolved": "1.45 J/m²"}, "contact potential": {"bar": "missed, with an error in a change of 0.41 eV, against a bar of 0.30 and 0.82 for predicting no change", "least_change_taken_as_resolved": "0.45 eV"}}}, "known_limit": "Where a line on other endings gives only their values, their warnings weren't printed. Such an ending may have a field, charge in its bands, next to no gap or rearranged atoms, as about half of those in a test of junctions did.", "warnings": ["Nothing tests whether the two crystals would react, or whether this interface could be grown. Other faces, endings or oxygen contents can give very different values."], "substrate": {"formula": "NbB", "space_group": "Cmcm", "lattice_lengths_A": [3.292, 8.725, 3.164], "face": "(001)", "cells_in_the_ending": 1, "outer_planes_before_relaxing": "NbB, NbB at 1.6 Å", "bare_work_function_eV": 3.46}, "film": {"formula": "BaNb4O6", "space_group": "P4/mmm", "lattice_lengths_A": [4.181, 4.181, 8.195], "face": "(001)", "cells_in_the_ending": 1, "outer_planes_before_relaxing": "NbO₂, Nb₂O at 2.1 Å", "bare_work_function_eV": 3.27}, "fit": "4 cells of BaNb₄O₆(001) on 5 of NbB(001), with [010] along [010], in 71.8 Å² and 168 atoms; the film is strained by +4.3% and −1.6% in the plane and −0.8% along its normal", "values": {"work_of_separation_J_per_m2": 2.74, "shortest_distance_across_A": 2.08, "contact_potential_eV": -0.18}, "standard_errors": {}, "definitions": {"work_of_separation_J_per_m2": "The energy to part the interface into two relaxed slabs, with the film still strained.", "shortest_distance_across_A": "The shortest distance between an atom of the substrate and one of the film.", "contact_potential_eV": "The film's work function less the substrate's, on the bare faces that join."}, "search": ["the learned potential PET-MAD, with D3's dispersion, relaxed 32 placings of 2 pairs of endings, and has a work of separation of 2.95 J/m² for this one", "NbB ends, before relaxing and in one cell of its face, in NbB, NbB at 1.6 Å", "BaNb₄O₆ ends, before relaxing and in one cell of its face, in NbO₂, Nb₂O at 2.1 Å"], "other_endings": ["in the same DFT with BaNb₄O₆ ending in BaO, NbO₂ at 2.0 Å, which ranks 0.69 J/m² behind: contact potential −2.20 eV and work of separation 2.05 J/m²"], "bonding": "shortest distance across 2.08 Å (O–Nb, the film's atom first); contacts within 1.17 times their covalent radii and 0.7 Å of both atoms' shortest: O–Nb 8.4 per nm² at 2.08–2.68 Å, Nb–B 7.0 per nm² at 2.23–2.55 Å, Nb–Nb 1.4 per nm² at 2.75 Å", "structure": {"cell_A": [[0.0, 8.725, 0.0], [-8.231, 4.362, 0.0], [0.0, 0.0, 40.96]], "symbols": "Nb B Nb B Nb B Nb B Nb B Nb B Nb B Nb B Nb B Nb B Nb B Nb B Nb B Nb B Nb B Nb B Nb B Nb B Nb B Nb B Nb B Nb B Nb B Nb B Nb B Nb B Nb B Nb B Nb B Nb B Nb B Nb B Nb B Nb B Nb B Nb B Nb B Nb B Nb B Nb B Ba O O O Nb Nb Nb O Nb O O Ba O O O Nb Nb Nb O Nb O O Ba O O O Nb Nb Nb O Nb O O Ba O O O Nb Nb Nb O Nb O O Ba O O O Nb Nb Nb O Nb O O Ba O O O Nb Nb Nb O Nb O O Ba O O O Nb Nb Nb O Nb O O Ba O O O Nb Nb Nb O Nb O O", "substrate_atoms": 80, "positions_from_the_learned_potential_A": [[-3.29, 9.92, 6.77], [-3.29, 3.95, 6.85], [-4.94, 3.08, 8.28], [-4.94, 9.26, 8.35], [-3.29, 10.0, 9.9], [-3.29, 3.86, 9.92], [-4.94, 3.09, 11.49], [-4.94, 9.24, 11.49], [-3.29, 10.0, 13.07], [-3.29, 3.86, 13.07], [-4.94, 3.11, 14.66], [-4.93, 9.23, 14.64], [-3.25, 10.01, 16.29], [-3.29, 3.83, 16.22], [-4.89, 3.1, 17.83], [-4.92, 9.24, 17.63], [-1.65, 5.56, 6.77], [-1.65, 8.32, 6.85], [-3.29, 7.44, 8.28], [-3.29, 4.9, 8.35], [-1.65, 5.64, 9.9], [-1.65, 8.22, 9.92], [-3.29, 7.46, 11.49], [-3.29, 4.88, 11.49], [-1.65, 5.64, 13.07], [-1.65, 8.22, 13.07], [-3.29, 7.47, 14.66], [-3.3, 4.87, 14.64], [-1.66, 5.65, 16.23], [-1.63, 8.17, 16.23], [-3.35, 7.47, 17.84], [-3.31, 4.86, 17.63], [-8.23, 5.56, 6.77], [-8.23, 8.32, 6.85], [-1.65, 3.08, 8.28], [-1.65, 9.26, 8.35], [-0.0, 1.27, 9.9], [-0.0, 3.86, 9.92], [-1.65, 3.09, 11.49], [-1.65, 9.24, 11.49], [-8.23, 5.64, 13.07], [-8.23, 8.22, 13.07], [-1.64, 3.09, 14.67], [-1.64, 9.23, 14.65], [-8.22, 5.65, 16.29], [-8.22, 8.2, 16.24], [-1.57, 3.17, 17.92], [-1.6, 9.14, 17.69], [-6.58, 9.92, 6.77], [-6.58, 3.95, 6.85], [-8.23, 11.81, 8.28], [-0.0, 4.9, 8.35], [-6.58, 10.0, 9.9], [-6.59, 3.86, 9.92], [0.0, 7.46, 11.49], [-0.0, 4.88, 11.49], [-6.58, 10.0, 13.07], [-6.58, 3.86, 13.07], [-8.23, 11.83, 14.64], [-8.23, 9.23, 14.63], [-6.57, 10.01, 16.22], [-6.59, 3.81, 16.24], [-0.0, 7.44, 17.82], [-0.01, 4.93, 17.62], [-4.94, 5.56, 6.77], [-4.94, 8.32, 6.85], [-6.58, 7.44, 8.28], [-6.59, 4.9, 8.35], [-4.94, 5.64, 9.9], [-4.94, 8.22, 9.92], [-6.58, 7.46, 11.49], [-6.58, 4.88, 11.49], [-4.94, 5.64, 13.07], [-4.94, 8.22, 13.07], [-6.59, 7.45, 14.68], [-6.59, 4.87, 14.65], [-4.99, 5.66, 16.3], [-4.94, 8.19, 16.23], [-6.65, 7.62, 17.98], [-6.62, 4.77, 17.73], [-2.15, 7.39, 34.06], [-4.22, 9.56, 34.19], [-2.15, 9.57, 32.27], [-4.21, 7.39, 32.26], [-4.21, 9.57, 32.17], [-2.15, 9.57, 30.15], [-4.21, 7.39, 30.14], [-2.15, 7.39, 30.17], [-4.21, 9.57, 28.15], [-2.15, 9.57, 28.04], [-4.21, 7.39, 28.06], [-2.15, 7.39, 26.09], [-4.21, 9.57, 26.09], [-2.15, 9.59, 24.16], [-4.19, 7.39, 24.11], [-4.2, 9.57, 24.02], [-2.17, 9.57, 22.04], [-4.19, 7.47, 22.03], [-2.14, 7.39, 22.02], [-4.19, 9.54, 19.8], [-2.13, 9.8, 20.07], [-3.97, 7.37, 19.88], [-2.15, 3.03, 34.06], [-4.22, 5.2, 34.19], [-2.15, 5.21, 32.27], [-4.21, 3.03, 32.26], [-4.21, 5.21, 32.17], [-2.15, 5.21, 30.15], [-4.21, 3.03, 30.14], [-2.15, 3.02, 30.17], [-4.21, 5.21, 28.15], [-2.15, 5.21, 28.04], [-4.21, 3.02, 28.06], [-2.15, 3.03, 26.09], [-4.21, 5.21, 26.09], [-2.16, 5.2, 24.16], [-4.22, 3.03, 24.11], [-4.22, 5.21, 24.03], [-2.11, 5.2, 22.05], [-4.22, 2.99, 22.03], [-2.16, 3.03, 22.05], [-4.22, 5.2, 19.65], [-2.17, 5.1, 20.05], [-4.41, 3.0, 19.88], [-6.27, 11.75, 34.06], [-0.1, 0.84, 34.19], [-6.27, 5.21, 32.27], [-0.09, 7.39, 32.26], [-0.09, 0.85, 32.17], [-6.27, 5.21, 30.15], [-0.09, 7.39, 30.14], [-6.27, 11.75, 30.17], [-0.09, 0.84, 28.15], [-6.27, 5.21, 28.04], [-0.09, 7.39, 28.06], [-6.27, 11.75, 26.09], [-0.1, 0.84, 26.09], [-6.27, 5.23, 24.16], [-0.09, 7.39, 24.11], [-0.08, 0.84, 24.03], [-6.28, 5.21, 22.05], [-0.09, 7.33, 22.02], [-6.27, 11.74, 21.99], [-0.08, 0.9, 19.54], [-6.26, 5.5, 20.09], [-0.07, 7.35, 19.91], [-6.27, 7.39, 34.06], [-0.1, 5.2, 34.19], [-6.27, 9.57, 32.27], [-0.09, 3.03, 32.26], [-0.09, 5.21, 32.17], [-6.27, 9.57, 30.15], [-0.09, 3.03, 30.14], [-6.27, 7.39, 30.17], [-0.09, 5.21, 28.15], [-6.27, 9.57, 28.04], [-0.09, 3.02, 28.06], [-6.27, 7.39, 26.09], [-0.1, 5.21, 26.09], [-6.26, 9.56, 24.12], [-0.1, 3.02, 24.11], [-0.1, 5.21, 24.02], [-6.26, 9.56, 22.01], [-0.09, 3.09, 22.05], [-6.26, 7.4, 22.06], [-0.11, 5.18, 19.9], [-6.29, 9.33, 19.98], [-0.13, 3.02, 19.74]], "relaxed_positions_A": [[-3.29, 9.92, 6.77], [-3.29, 3.95, 6.85], [-4.94, 3.08, 8.28], [-4.94, 9.26, 8.35], [-3.29, 10.0, 9.9], [-3.29, 3.86, 9.92], [-4.94, 3.09, 11.49], [-4.94, 9.24, 11.49], [-3.29, 10.0, 13.07], [-3.29, 3.86, 13.07], [-4.94, 3.11, 14.65], [-4.93, 9.24, 14.63], [-3.24, 10.02, 16.28], [-3.3, 3.84, 16.21], [-4.89, 3.09, 17.81], [-4.93, 9.25, 17.62], [-1.65, 5.56, 6.77], [-1.65, 8.32, 6.85], [-3.29, 7.44, 8.28], [-3.29, 4.9, 8.35], [-1.65, 5.64, 9.9], [-1.65, 8.22, 9.92], [-3.29, 7.46, 11.49], [-3.29, 4.88, 11.49], [-1.64, 5.64, 13.06], [-1.65, 8.23, 13.06], [-3.3, 7.47, 14.65], [-3.3, 4.88, 14.63], [-1.65, 5.65, 16.21], [-1.63, 8.17, 16.22], [-3.35, 7.46, 17.82], [-3.29, 4.87, 17.63], [-8.23, 5.56, 6.77], [-8.23, 8.32, 6.85], [-1.65, 3.08, 8.28], [-1.65, 9.26, 8.35], [-0.0, 1.27, 9.9], [-0.0, 3.86, 9.92], [-1.65, 3.09, 11.49], [-1.65, 9.24, 11.49], [-8.22, 5.64, 13.07], [-8.23, 8.22, 13.07], [-1.64, 3.11, 14.68], [-1.64, 9.24, 14.64], [-8.22, 5.65, 16.29], [-8.23, 8.2, 16.26], [-1.57, 3.22, 17.93], [-1.62, 9.16, 17.7], [-6.58, 9.92, 6.77], [-6.58, 3.95, 6.85], [-8.23, 11.81, 8.28], [-0.0, 4.9, 8.35], [-6.58, 10.0, 9.9], [-6.59, 3.86, 9.92], [0.0, 7.46, 11.49], [0.0, 4.88, 11.49], [-6.58, 10.0, 13.06], [-6.58, 3.87, 13.06], [-8.23, 11.84, 14.64], [-8.23, 9.24, 14.63], [-6.57, 10.01, 16.21], [-6.59, 3.82, 16.22], [0.0, 7.46, 17.81], [0.0, 4.94, 17.64], [-4.94, 5.56, 6.77], [-4.94, 8.32, 6.85], [-6.58, 7.44, 8.28], [-6.59, 4.9, 8.35], [-4.94, 5.64, 9.9], [-4.94, 8.22, 9.92], [-6.58, 7.46, 11.49], [-6.58, 4.88, 11.49], [-4.93, 5.64, 13.07], [-4.94, 8.22, 13.07], [-6.59, 7.47, 14.68], [-6.59, 4.87, 14.64], [-4.98, 5.66, 16.29], [-4.93, 8.2, 16.22], [-6.64, 7.61, 17.95], [-6.6, 4.79, 17.72], [-2.13, 7.37, 34.05], [-4.2, 9.55, 34.18], [-2.13, 9.56, 32.26], [-4.19, 7.37, 32.25], [-4.19, 9.56, 32.16], [-2.13, 9.55, 30.13], [-4.19, 7.38, 30.13], [-2.13, 7.37, 30.15], [-4.19, 9.55, 28.14], [-2.13, 9.55, 28.03], [-4.19, 7.37, 28.04], [-2.13, 7.37, 26.07], [-4.19, 9.55, 26.07], [-2.13, 9.59, 24.17], [-4.18, 7.38, 24.09], [-4.19, 9.56, 23.99], [-2.13, 9.54, 22.06], [-4.18, 7.4, 22.01], [-2.12, 7.37, 21.95], [-4.14, 9.53, 19.68], [-2.12, 9.74, 20.09], [-3.99, 7.34, 19.87], [-2.13, 3.01, 34.05], [-4.2, 5.19, 34.18], [-2.13, 5.2, 32.26], [-4.19, 3.01, 32.25], [-4.19, 5.19, 32.16], [-2.13, 5.19, 30.13], [-4.19, 3.02, 30.13], [-2.13, 3.01, 30.15], [-4.19, 5.19, 28.14], [-2.13, 5.19, 28.03], [-4.19, 3.01, 28.04], [-2.13, 3.01, 26.07], [-4.19, 5.19, 26.07], [-2.13, 5.2, 24.13], [-4.21, 3.02, 24.08], [-4.19, 5.19, 24.0], [-2.15, 5.18, 22.02], [-4.2, 3.04, 22.0], [-2.13, 3.01, 21.98], [-4.24, 5.19, 19.65], [-2.13, 5.08, 20.0], [-4.38, 2.98, 19.87], [-6.24, 11.74, 34.05], [-0.08, 0.82, 34.18], [-6.25, 5.2, 32.26], [-0.07, 7.37, 32.25], [-0.07, 0.83, 32.16], [-6.25, 5.19, 30.13], [-0.07, 7.38, 30.13], [-6.25, 11.73, 30.15], [-0.07, 0.83, 28.14], [-6.25, 5.19, 28.03], [-0.07, 7.37, 28.04], [-6.25, 11.73, 26.07], [-0.07, 0.83, 26.07], [-6.24, 5.23, 24.15], [-0.06, 7.38, 24.09], [-0.08, 0.83, 24.0], [-6.25, 5.19, 22.04], [-0.07, 7.37, 22.0], [-6.25, 11.74, 21.94], [-0.07, 0.84, 19.58], [-6.27, 5.43, 20.07], [-0.05, 7.33, 19.9], [-6.24, 7.37, 34.05], [-0.08, 5.19, 34.18], [-6.25, 9.56, 32.26], [-0.07, 3.01, 32.25], [-0.07, 5.19, 32.16], [-6.25, 9.55, 30.13], [-0.07, 3.02, 30.13], [-6.25, 7.37, 30.15], [-0.07, 5.19, 28.14], [-6.25, 9.55, 28.03], [-0.07, 3.01, 28.04], [-6.25, 7.37, 26.07], [-0.07, 5.19, 26.07], [-6.24, 9.56, 24.1], [-0.08, 3.02, 24.08], [-0.08, 5.19, 23.98], [-6.23, 9.54, 21.99], [-0.07, 3.05, 22.01], [-6.24, 7.37, 21.98], [-0.08, 5.16, 19.9], [-6.25, 9.35, 19.96], [-0.12, 2.98, 19.77]], "largest_force_eV_per_A": 0.056}, "run_times": ["structure search with the learned potential PET-MAD and D3 (168 atoms): 265 s on 16 vCPUs (AMD EPYC).", "r²SCAN+rVV10 relaxation of a slab in our DFT code, 5 runs (80 to 168 atoms): 36 to 825 s each on 16 vCPUs (AMD EPYC, Intel Xeon).", "r²SCAN+rVV10 single point of a slab in our DFT code, 5 runs (80 to 168 atoms): 54 to 250 s each on 16 vCPUs (AMD EPYC, Intel Xeon)."]}